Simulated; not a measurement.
{"formula": "BaFe4O7", "space_group": "P6_3/m", "property": "vacancy", "of": {"defect": "Ba vacancy", "charge": 0}, "method": {"name": "r²SCAN+U (U = 2.5 eV on Fe) supercell, relaxed in a fixed cell", "program": "dft", "known_error": ""}, "notes": ["It is in an antiferromagnetic supercell of 96 atoms that repeats every 10.3 Å.", "In the compound the chemical potential of Ba is at most its element's, and wherever it is lower, the vacancy costs less by as much.", "Only the neutral defect was calculated, though in a crystal with a gap a charged one may cost less.", "The remaining notes are on the crystal's structure and ground state.", "In our tests on oxides, the gap in r²SCAN with a U missed measured ones by 0.5 eV on average, and was about as often too wide as too narrow.", "r²SCAN+U can choose the wrong magnetic order, or give one to a crystal that really has none."], "caution": "Some of these results are doubtful; see the notes after them.", "values": {"formation_energy_with_its_atom_put_in_its_element_eV": 8.32, "element_as": "bcc Ba (space group Im-3m)", "change_of_net_moment_muB": 0.0}, "structure": {"cell": {"a": 5.163, "c": 13.835}, "sites": [["Ba", "2c", "1/3", "2/3", 0.25], ["Fe", "4e", 0, 0, 0.1156], ["Fe", "4f", "1/3", "2/3", 0.5083], ["O", "2a", 0, 0, 0.25], ["O", "12i", 0.0093, 0.3556, 0.0818]], "relaxed_in": "r²SCAN+U (U = 2.5 eV on Fe)", "starting_structure": "a measured one from the Crystallography Open Database"}, "ground_state": {"method": "r²SCAN+U", "program": "dft", "energy_above_hull_meV_per_atom": 0, "magnetic_order": "antiferromagnetic"}, "notes_on_the_results": {"notes": ["Relaxing moves the nearest atoms: 9 O by 0.10 to 0.31 Å outwards.", "The crystal's gap in r²SCAN+U is 2.33 eV, and the vacancy leaves 2.0 holes in the valence band or near it. Electrons or holes crowd the band of so small a cell, and an estimate of that, 0.03 eV, has been taken off the energy.", "If Ba's charge in the crystal is +2, as was assumed, its vacancy leaves two holes. A U can hold them on single atoms, so relaxations were started with them on chosen atoms, and with none chosen. In the lowest, no single atom with a U takes up much of them. Every start ended in that state. No start put a lone hole on a single anion. Other placements may be lower.", "A learned potential (PET-OMat) gave DFT its first guess, and found no other low minimum by pushing the atoms around this vacancy. Two further starting structures for DFT had a new bond between two of the vacancy's anions. Those gave no clearly lower form."]}, "run_times": {"this_property": ["The learned potential PET-OMat, relaxations of a supercell with a vacancy (95 atoms, 1 defect position): 50 s on 16 vCPUs (Intel Xeon).", "r²SCAN+U relaxation in a fixed cell, 10 runs (2×2×2 k-mesh, spin-polarised): from 61 s (95 atoms, 5 steps) to 6.8 min (95 atoms, 12 steps) on 16 vCPUs (AMD EPYC), summing to 35 min.", "r²SCAN+U single point (24 atoms, 32 k-points, spin-polarised): 21 s on 4 vCPUs (AMD EPYC).", "r²SCAN+U single point, 2 runs (spin-polarised): 8 s (24 atoms, 72 k-points) and 2.6 min (95 atoms, 18 k-points) on 16 vCPUs (AMD EPYC).", "Together these used 10 vCPU-hours.", "Its runs, timed or not, include those on the perfect crystal, but not any shared ones behind its element's energy."]}}